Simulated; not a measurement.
{"formula": "Li6HfTi2N6", "space_group": "P-3", "property": "spin–orbit splittings at the band edges", "method": {"name": "r²SCAN with spin–orbit coupling", "program": "dft", "known_error": "In our tests on 11 semiconductors with no atom heavier than tellurium, r²SCAN's split-off energies were typically 5% under the measured ones (in Carrier and Wei, arXiv:cond-mat/0403409), while its gaps are usually too narrow, and its spin splittings have had only one test against measurement (Sakano et al., arXiv:1205.3005)."}, "notes": ["The bands, and so the gap, were made self-consistent with spin–orbit coupling, with no atom moved.", "The crystal has an inversion, which with time reversal keeps every level twofold, so no band's spins are split.", "The remaining notes are on the crystal's structure and ground state.", "The gap in r²SCAN is typically 20 to 30% too narrow, by our tests."], "values": {"r²SCAN_gap_without_the_coupling_eV": 1.87, "r²SCAN_gap_with_the_coupling_eV": 1.85, "valence_top_at": "Γ", "conduction_bottom_at": "L", "valence_spin_splitting_meV": 0, "valence_spin_splitting_coefficient_α_eV_Å": 0, "conduction_spin_splitting_meV": 0, "conduction_spin_splitting_coefficient_α_eV_Å": 0}, "structure": {"cell": {"a": 5.457, "c": 5.388}, "sites": [["Li", "6g", 0.0284, 0.3516, 0.3761], ["Hf", "1a", 0, 0, 0], ["Ti", "2d", "1/3", "2/3", 0.9557], ["N", "6g", 0.0162, 0.3463, 0.7807]], "relaxed_in": "r²SCAN", "starting_structure": "a calculated one, made by putting other elements into a structure from the Materials Project or the Crystallography Open Database and relaxing it with the learned potential PET-OMat"}, "ground_state": {"method": "r²SCAN", "program": "dft", "energy_above_hull_meV_per_atom": 23, "magnetic_order": "none"}, "notes_on_the_results": {"notes": ["Without the coupling, neither edge is a threefold level that lies clear of the other bands, so no split-off energy is given."]}, "run_times": {"this_property": ["r²SCAN+SOC single point with band energies (15 atoms, 81 k-points, with a search for the band edges over many further k-points): 9 s on 16 vCPUs (Intel Xeon)."]}}